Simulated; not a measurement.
{"formula": "Sr2MgRh2", "space_group": "P4/mbm", "property": "relaxed structure and formation energy", "method": {"name": "r²SCAN", "program": "dft", "known_error": "On alloys and other crystals with few anions or none in our tests, it missed measured formation enthalpies by 0.05 eV per atom and volumes by 1.5% on average. Its competing phases and elements may have used any of our builds. Put on one zero, their energies agreed within 0.13 meV per atom in nine of ten, but about one magnetic run in fifty ended in another state."}, "notes": ["A learned potential took the relaxation's first steps, and DFT finished it. No distortion of lower symmetry was looked for, except any that an order of spins or orbitals brings, so the crystal may be unstable against one.", "The hull is built from a list of measured and predicted phases of these elements, in the same method. Most of those were relaxed by a learned potential and then loosely by DFT, which in a few left the potential's cell as it was.", "In our tests the cohesive energies of 22 transition metals missed by 0.4 eV per atom on average, and a compound carries its elements' errors in proportion.", "The states at the Fermi level are averaged over about 0.1 eV.", "The formation energy is relative to fcc Sr (ferromagnetic in r²SCAN, unlike the real metal; the moments lower that metal by about 8 meV per Sr atom), hcp Mg and fcc Rh."], "structure": {"cell": {"a": 7.219, "c": 4.611}, "sites": [["Sr", "4g", 0.1727, 0.6727, 0], ["Mg", "2b", 0, 0, 0.5], ["Rh", "4h", 0.3728, 0.8728, 0.5]], "relaxed_in": "r²SCAN", "before_relaxation": {"source": "a calculated one from the Alexandria database", "space_group": "P4/mbm", "cell": {"a": 7.247, "c": 4.648}, "sites": [["Sr", "4g", 0.1723, 0.6723, 0], ["Mg", "2b", 0, 0, 0.5], ["Rh", "4h", 0.3709, 0.8709, 0.5]]}}, "values": {"formation_energy_eV_per_atom": -0.227, "energy_above_hull_meV_per_atom": 91, "cohesive_energy_eV_per_atom": 3.46, "band_gap_eV": 0.0, "states_at_fermi_level_per_eV_per_atom": 0.3, "unenhanced_sommerfeld_coefficient_mJ_per_K2_per_mol_of_atoms": 0.7, "density_g_per_cm3": 5.6, "volume_Å3_per_atom": 24.03, "magnetic_order": "none", "dimensions_of_bonding": 3, "is_polar": false, "nearest_neighbours_Å": {"Rh–Rh": 2.6, "Mg–Rh": 2.84, "Sr–Rh": 3.08}, "neighbours": {"Sr": "6 Rh (2 at 3.08 and 4 at 3.18 Å), 5 Sr (1 at 3.53 and 4 at 3.78 Å) and 4 Mg at 3.53 Å", "Mg": "4 Rh at 2.84 Å and 8 Sr at 3.53 Å [cuboctahedron]", "Rh": "1 Rh at 2.60 Å, 2 Mg at 2.84 Å and 6 Sr (2 at 3.08 and 4 at 3.18 Å)"}, "lowest_mixture_of_other_formulas": [{"formula": "Sr3MgRh3", "space_group": "Cmcm", "share_of_atoms": 0.622, "formation_energy_eV_per_atom": -0.307, "structure_is_from": "Alexandria"}, {"formula": "MgRh", "space_group": "Pm-3m", "share_of_atoms": 0.222, "formation_energy_eV_per_atom": -0.467, "structure_is_from": "the Materials Project"}, {"formula": "Sr6Rh", "space_group": "Pnma", "share_of_atoms": 0.156, "formation_energy_eV_per_atom": -0.149, "structure_is_from": "Alexandria"}], "energy_above_that_mixture_meV_per_atom": 91}, "notes_on_the_results": {"notes": ["Another structure of this formula, one from Alexandria in space group Immm, lies 82 meV per atom below the crystal. That structure has a formation energy of −0.309 eV per atom and 23.9 Å³ per atom, and is listed with 5 atoms in its primitive cell. On its own mesh of k-points, that structure's gap is zero in r²SCAN.", "No lower state came from starting with parallel spins.", "It has no gap, as the valence and conduction bands overlap, by at least 0.57 eV."]}, "run_times": {"relaxation_and_ground_state": ["The learned potential PET-MAD, first guess at the structure, which DFT may not use (10 atoms): 8 s on 4 vCPUs (AMD EPYC).", "r²SCAN single point, 5 runs (10 atoms): from 14 s (128 k-points, light settings) to 36 s (48 k-points, spin-polarised) on 4 vCPUs (Intel Xeon), summing to 2.2 min.", "r²SCAN relaxation (10 atoms, 160 k-points, 5 steps): 9 s on 16 vCPUs (Intel Xeon).", "r²SCAN single point with band energies, 2 runs (10 atoms, 180 k-points): 12 s (bands at 309 k-points) and 15 s (bands at 118 k-points) on 16 vCPUs (Intel Xeon).", "r²SCAN single point with band energies, 2 runs (10 atoms, 180 k-points): 23 s (bands at 25 k-points) and 30 s (bands at 38 k-points) on 4 vCPUs (Intel Xeon).", "Together these used 22 vCPU-minutes."]}}